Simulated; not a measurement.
{"material": "R-3 Pd₂₀Te₇(11-20) on Pnma Ni₂Si(100)", "family": "joints between two conductors", "design": {"substrate": "Ni2Si", "film": "Pd20Te7", "fit": 1}, "method": "One abrupt interface between two stoichiometric slabs in vacuum, at 0 K, with the film strained to the substrate. Indices are on the axes of each space group's standard setting. Each crystal was relaxed beforehand in r²SCAN+rVV10 in VASP. The learned potential PET-MAD ranked its faces and endings, and with D3 chose the arrangement, and but for magnetic metals and some other magnets set the film's thinning and inner displacements and each slab's far face, which DFT holds as they are. r²SCAN+rVV10 in our DFT code (PAW, 480 eV, dipole correction) relaxed up to 6 Å on each side of the interface, and the same atoms of each slab alone, for up to three pairs of endings. The values are those of the pair with the highest work of separation less the cost of its two cuts, which is the potential's less what the bare slabs gain in DFT.", "check_against_measurements": {"summary": "The works were compared with published values for 30 pairs. The 6 pairs of solid elements, whose values rest on estimated surface energies, were 0.27 J/m² off (root mean square), but the 24 of a metal on a carbide, nitride or boride, mostly measured as liquid drops and then raised by 28% (the median by which the solid metals' calculated surface energies exceed their liquids' measured surface tensions), were 1.3 J/m² too high on average, and their differences hardly beat predicting none (1.15 against 1.26 J/m²). The work functions of 41 faces, nearly all of elements, were 0.31 eV off, and 0.11 eV too low on average. Works between other compounds, and the distance, are unchecked. About a fifth of the library was added after this comparison: most of its magnets, ordered alloys and semimetals, every crystal of over 24 atoms, and those with Pr, Nd or a noble gas.", "properties": {"work of separation": {"bar": "missed, with an error in a change of 1.18 J/m², against a bar of 0.45 and 1.44 for predicting no change", "least_change_taken_as_resolved": "1.45 J/m²"}, "contact potential": {"bar": "missed, with an error in a change of 0.41 eV, against a bar of 0.30 and 0.82 for predicting no change", "least_change_taken_as_resolved": "0.45 eV"}}}, "warnings": ["Only those faces of Pd₂₀Te₇ that have small cells were tried, so it may have one of lower energy.", "Nothing tests how far the two crystals would react in time, or whether this interface could be grown. Other faces, endings or oxygen contents can give very different values."], "substrate": {"formula": "Ni2Si", "space_group": "Pnma", "lattice_lengths_A": [4.913, 3.698, 6.996], "face": "(100)", "cells_in_the_ending": 1, "outer_planes_before_relaxing": "Ni, Ni at 0.4 Å, NiSi at 1.1 Å, NiSi at 1.7 Å", "on_the_relaxed_bare_face": "each element's outermost atom lies at a depth of 0.0 Å for Ni and 0.8 Å for Si", "bare_work_function_eV": 4.57}, "film": {"formula": "Pd20Te7", "space_group": "R-3", "lattice_lengths_A": [11.879, 11.879, 11.262], "face": "(11-20)", "cells_in_the_ending": 1, "outer_planes_before_relaxing": "Pd₂Te, Pd₃ at 0.6 Å, PdTe at 0.9 Å, Pd at 1.2 Å", "on_the_relaxed_bare_face": "each element's outermost atom lies at a depth of 0.0 Å for Te and 0.3 Å for Pd", "note": "The lattice lengths are the unstrained crystal's, and the bare levels the strained film's.", "bare_work_function_eV": 4.89}, "fit": "1 cell of Pd₂₀Te₇(11-20) on 3 of Ni₂Si(100), with [1-10-1] along [011], in 77.6 Å² and 144 atoms; the film is strained by +2.0% and −1.5% in the plane and −0.2% along its normal", "values": {"work_of_separation_J_per_m2": 3.02, "shortest_distance_across_A": 2.41, "contact_potential_eV": 0.31}, "standard_errors": {"work_of_separation_J_per_m2": 0.08, "contact_potential_eV": 0.13, "shortest_distance_across_A": 0.04}, "definitions": {"work_of_separation_J_per_m2": "The energy to part the interface into two relaxed slabs, with the film still strained.", "shortest_distance_across_A": "The shortest distance between an atom of the substrate and one of the film.", "contact_potential_eV": "The film's work function less the substrate's, on the bare faces that join.", "standard_errors": "Rough allowances for tied endings, a field in a slab, charge in r²SCAN's bands or a semimetal's gap on the k-mesh. They aren't statistical, and leave out the method's own error."}, "search": ["the learned potential PET-MAD, with D3's dispersion, relaxed 126 placings of 9 pairs of endings, and has a work of separation of 3.28 J/m² for this one", "Ni₂Si ends, before relaxing and in one cell of its face, in Ni, Ni at 0.4 Å, NiSi at 1.1 Å, NiSi at 1.7 Å", "Pd₂₀Te₇ ends, before relaxing and in one cell of its face, in Pd₂Te, Pd₃ at 0.6 Å, PdTe at 0.9 Å, Pd at 1.2 Å"], "other_endings": ["in the same DFT with Ni₂Si ending in Ni, NiSi at 0.7 Å, NiSi at 1.3 Å, Ni at 2.0 Å, which ranks 0.07 J/m² behind: contact potential +0.06 eV and work of separation 2.87 J/m², with a bare work function of 4.82 eV for Ni₂Si and Pd–Si nearest across (its joined cell's furthest atom, of Pd, moved 0.93 Å; less sure, for a slab that may have changed form)", "in the same DFT with Pd₂₀Te₇ ending in Pd₂Te, Pd₂Te at 1.0 Å, Pd₃ at 1.4 Å, PdTe at 1.8 Å, which ranks 0.08 J/m² behind: contact potential +0.17 eV and work of separation 2.96 J/m², with a bare work function of 4.75 eV for Pd₂₀Te₇ and Pd–Si nearest across (its joined cell's furthest atom, of Pd, moved 1.47 Å; less sure, for a rearranged joined cell)", "another pair of endings ties with the first, in this ranking or in the potential's alone, so its values could have come first"], "bonding": "shortest distance across 2.41 Å (Pd–Si, the film's atom first); contacts within 1.17 times their covalent radii and 0.7 Å of both atoms' shortest: Pd–Si 9.0 per nm² at 2.41–2.56 Å, Te–Ni 5.2 per nm² at 2.51–2.72 Å, Pd–Ni 33.5 per nm² at 2.52–2.98 Å", "structure": {"cell_A": [[3.698, 6.996, 0.0], [-7.396, 6.996, 0.0], [0.0, 0.0, 38.4]], "symbols": "Ni Si Si Ni Ni Ni Ni Si Si Ni Ni Ni Ni Si Si Ni Ni Ni Ni Si Si Ni Ni Ni Ni Si Si Ni Ni Ni Ni Si Si Ni Ni Ni Ni Si Si Ni Ni Ni Ni Si Si Ni Ni Ni Ni Si Si Ni Ni Ni Ni Si Si Ni Ni Ni Ni Si Si Ni Ni Ni Ni Si Si Ni Ni Ni Ni Si Si Ni Ni Ni Ni Si Si Ni Ni Ni Ni Si Si Ni Ni Ni Te Pd Pd Pd Pd Te Pd Pd Te Pd Pd Pd Te Pd Pd Pd Pd Te Pd Pd Te Pd Pd Pd Te Pd Pd Te Pd Pd Pd Pd Te Pd Pd Te Pd Pd Pd Te Pd Pd Pd Pd Te Pd Pd Te Pd Pd Pd Te Pd Pd", "substrate_atoms": 90, "positions_from_the_learned_potential_A": [[-2.77, 7.45, 7.55], [-2.77, 9.73, 7.63], [-4.62, 6.28, 8.01], [-0.92, 10.98, 8.14], [-0.92, 8.61, 8.7], [-2.77, 12.43, 9.1], [-2.77, 10.05, 9.9], [-2.77, 7.74, 9.86], [-0.92, 11.26, 10.41], [-4.62, 6.56, 10.49], [-0.93, 8.96, 11.2], [-2.77, 11.97, 11.6], [-2.77, 7.41, 12.17], [-2.77, 9.7, 12.38], [-4.62, 6.2, 12.78], [-0.92, 10.91, 12.97], [-0.94, 8.46, 13.59], [-2.76, 12.56, 14.02], [-2.8, 10.07, 14.63], [-2.8, 7.77, 14.79], [-0.94, 11.29, 15.26], [-4.62, 6.56, 15.53], [-0.96, 9.06, 15.96], [-2.79, 12.06, 16.43], [-2.7, 7.44, 17.04], [-2.75, 9.75, 17.34], [-4.57, 6.27, 17.91], [-0.91, 11.02, 17.73], [-0.77, 8.57, 18.31], [-2.96, 12.42, 18.83], [-6.47, 7.45, 7.55], [0.92, 2.73, 7.63], [2.77, 6.28, 8.01], [-4.62, 10.98, 8.14], [-4.62, 8.61, 8.7], [0.93, 5.44, 9.1], [0.92, 3.05, 9.9], [-6.47, 7.74, 9.86], [-4.62, 11.26, 10.41], [2.77, 6.56, 10.49], [-4.62, 8.96, 11.2], [0.92, 4.97, 11.6], [-6.47, 7.41, 12.17], [0.92, 2.7, 12.38], [2.77, 6.2, 12.78], [-4.62, 10.91, 12.97], [-4.65, 8.43, 13.62], [0.92, 5.5, 13.99], [0.94, 3.05, 14.6], [-6.46, 7.77, 14.96], [-4.63, 11.24, 15.28], [2.77, 6.55, 15.42], [-4.66, 9.01, 16.09], [0.94, 5.06, 16.37], [-6.45, 7.5, 17.28], [0.95, 2.66, 18.21], [2.66, 6.27, 17.79], [-4.66, 10.95, 17.66], [-4.35, 8.51, 18.53], [0.84, 5.17, 18.81], [0.92, 7.45, 7.55], [-2.77, 2.73, 7.63], [-0.92, 6.28, 8.01], [-0.92, 3.98, 8.14], [-0.92, 1.61, 8.7], [-2.77, 5.44, 9.1], [-2.77, 3.05, 9.9], [0.93, 7.74, 9.86], [-0.92, 4.26, 10.41], [-0.92, 6.56, 10.49], [-0.93, 1.97, 11.2], [-2.77, 4.97, 11.6], [0.92, 7.41, 12.17], [-2.77, 2.7, 12.38], [-0.92, 6.2, 12.78], [-0.92, 3.92, 12.97], [-0.88, 1.45, 13.59], [-2.79, 5.53, 14.01], [-2.76, 3.06, 14.64], [0.94, 7.75, 14.69], [-0.89, 4.25, 15.25], [-0.93, 6.56, 15.38], [-0.85, 1.97, 16.0], [-2.75, 5.03, 16.4], [0.89, 7.44, 16.92], [-2.77, 2.78, 17.22], [-0.89, 6.19, 17.7], [-0.83, 3.87, 17.55], [-1.15, 1.49, 18.4], [-2.55, 5.05, 18.83], [0.98, 5.34, 30.85], [-1.51, 4.8, 30.3], [-3.84, 12.58, 30.41], [1.58, 7.7, 29.92], [-4.15, 8.07, 29.85], [-6.77, 8.1, 30.13], [-1.2, 8.01, 29.15], [-3.58, 3.5, 29.05], [-2.62, 10.35, 29.38], [-5.3, 10.64, 28.97], [-5.45, 5.8, 28.65], [-0.81, 2.81, 28.62], [-2.84, 6.05, 28.49], [0.17, 5.69, 28.25], [2.92, 6.32, 27.91], [-3.42, 8.65, 27.37], [-6.1, 8.33, 27.53], [0.82, 8.44, 27.43], [-1.46, 10.53, 26.78], [-2.21, 4.17, 26.53], [0.61, 3.86, 26.46], [-1.33, 6.97, 26.21], [-4.26, 11.0, 26.13], [-4.15, 6.19, 26.06], [-6.76, 6.45, 25.81], [1.43, 6.37, 25.61], [-0.84, 1.86, 25.57], [-2.68, 8.9, 24.92], [-5.34, 8.64, 24.75], [0.06, 9.06, 24.82], [-2.21, 11.54, 24.13], [-0.58, 4.93, 24.26], [-3.18, 4.6, 24.06], [2.36, 4.61, 23.55], [-7.3, 7.14, 23.18], [1.0, 7.1, 23.2], [-1.59, 7.42, 22.95], [-1.58, 2.55, 22.91], [-4.42, 6.67, 22.9], [0.97, 2.55, 22.39], [-3.52, 9.52, 22.49], [-0.68, 10.07, 22.09], [0.47, 5.13, 21.66], [-2.31, 4.97, 21.64], [-3.16, 12.07, 21.49], [2.35, 6.61, 20.29], [-6.38, 7.98, 20.09], [-3.27, 7.63, 20.66], [-5.11, 10.53, 20.26], [-0.9, 6.71, 20.06], [-0.71, 3.34, 20.12], [0.79, 8.87, 20.23], [-2.39, 9.98, 19.75], [-4.58, 5.38, 20.28]], "relaxed_positions_A": [[-2.77, 7.45, 7.55], [-2.77, 9.73, 7.63], [-4.62, 6.28, 8.01], [-0.92, 10.98, 8.14], [-0.92, 8.61, 8.7], [-2.77, 12.43, 9.1], [-2.77, 10.05, 9.9], [-2.77, 7.74, 9.86], [-0.92, 11.26, 10.41], [-4.62, 6.56, 10.49], [-0.93, 8.96, 11.2], [-2.77, 11.97, 11.6], [-2.77, 7.41, 12.17], [-2.77, 9.7, 12.38], [-4.62, 6.2, 12.78], [-0.92, 10.91, 12.97], [-0.94, 8.43, 13.62], [-2.76, 12.61, 14.05], [-2.8, 10.09, 14.61], [-2.8, 7.81, 14.88], [-0.94, 11.31, 15.26], [-4.62, 6.56, 15.59], [-0.97, 9.1, 16.01], [-2.79, 12.0, 16.46], [-2.72, 7.43, 17.1], [-2.75, 9.74, 17.47], [-4.57, 6.25, 17.96], [-0.92, 11.01, 17.78], [-0.8, 8.55, 18.36], [-2.96, 12.38, 18.86], [-6.47, 7.45, 7.55], [0.92, 2.73, 7.63], [2.77, 6.28, 8.01], [-4.62, 10.98, 8.14], [-4.62, 8.61, 8.7], [0.93, 5.44, 9.1], [0.92, 3.05, 9.9], [-6.47, 7.74, 9.86], [-4.62, 11.26, 10.41], [2.77, 6.56, 10.49], [-4.62, 8.96, 11.2], [0.92, 4.97, 11.6], [-6.47, 7.41, 12.17], [0.92, 2.7, 12.38], [2.77, 6.2, 12.78], [-4.62, 10.91, 12.97], [-4.66, 8.39, 13.66], [0.92, 5.55, 14.02], [0.93, 3.06, 14.61], [-6.46, 7.81, 15.06], [-4.64, 11.25, 15.28], [2.77, 6.55, 15.48], [-4.62, 9.02, 16.12], [0.93, 5.04, 16.4], [-6.45, 7.48, 17.34], [0.94, 2.64, 18.3], [2.66, 6.23, 17.82], [-4.68, 10.92, 17.67], [-4.37, 8.49, 18.6], [0.82, 5.14, 18.83], [0.92, 7.45, 7.55], [-2.77, 2.73, 7.63], [-0.92, 6.28, 8.01], [-0.92, 3.98, 8.14], [-0.92, 1.61, 8.7], [-2.77, 5.44, 9.1], [-2.77, 3.05, 9.9], [0.93, 7.74, 9.86], [-0.92, 4.26, 10.41], [-0.92, 6.56, 10.49], [-0.93, 1.97, 11.2], [-2.77, 4.97, 11.6], [0.92, 7.41, 12.17], [-2.77, 2.7, 12.38], [-0.92, 6.2, 12.78], [-0.92, 3.92, 12.97], [-0.87, 1.41, 13.62], [-2.79, 5.58, 14.05], [-2.77, 3.08, 14.63], [0.94, 7.79, 14.79], [-0.9, 4.26, 15.26], [-0.94, 6.58, 15.42], [-0.91, 1.99, 16.01], [-2.76, 5.0, 16.45], [0.88, 7.42, 17.0], [-2.78, 2.75, 17.32], [-0.92, 6.18, 17.75], [-0.85, 3.85, 17.58], [-1.12, 1.46, 18.44], [-2.56, 5.03, 18.89], [0.99, 5.32, 30.92], [-1.5, 4.79, 30.37], [-3.83, 12.57, 30.47], [1.59, 7.69, 29.99], [-4.14, 8.06, 29.92], [-6.76, 8.08, 30.2], [-1.19, 8.0, 29.21], [-3.56, 3.49, 29.11], [-2.61, 10.33, 29.45], [-5.29, 10.62, 29.04], [-5.44, 5.79, 28.71], [-0.8, 2.8, 28.69], [-2.83, 6.03, 28.56], [0.18, 5.68, 28.32], [2.93, 6.31, 27.98], [-3.41, 8.64, 27.44], [-6.09, 8.32, 27.6], [0.83, 8.43, 27.5], [-1.45, 10.52, 26.85], [-2.2, 4.16, 26.6], [0.62, 3.85, 26.52], [-1.32, 6.96, 26.27], [-4.25, 10.98, 26.19], [-4.14, 6.18, 26.12], [-6.75, 6.44, 25.87], [1.44, 6.36, 25.68], [-0.83, 1.85, 25.64], [-2.66, 8.89, 24.98], [-5.32, 8.66, 24.85], [0.07, 9.07, 24.86], [-2.14, 11.51, 24.21], [-0.57, 4.96, 24.34], [-3.14, 4.61, 24.12], [2.45, 4.66, 23.62], [-7.26, 7.17, 23.3], [1.06, 7.13, 23.24], [-1.55, 7.43, 23.0], [-1.53, 2.59, 22.98], [-4.39, 6.69, 23.01], [1.04, 2.54, 22.44], [-3.52, 9.51, 22.57], [-0.65, 10.05, 22.14], [0.48, 5.09, 21.79], [-2.3, 4.99, 21.68], [-3.19, 12.1, 21.55], [2.32, 6.58, 20.3], [-6.39, 7.95, 20.15], [-3.22, 7.58, 20.75], [-5.11, 10.53, 20.26], [-0.83, 6.69, 20.11], [-0.69, 3.35, 20.15], [0.8, 8.91, 20.27], [-2.38, 9.95, 19.87], [-4.62, 5.39, 20.33]], "largest_force_eV_per_A": 0.022}, "run_times": ["structure search with the learned potential PET-MAD and D3 (144 atoms): 491 s on 16 vCPUs (Intel Xeon).", "r²SCAN+rVV10 relaxation of a slab in our DFT code, 7 runs (54 to 144 atoms): 156 to 889 s each on 16 vCPUs (Intel Xeon).", "r²SCAN+rVV10 single point of a slab in our DFT code, 7 runs (54 to 144 atoms): 110 to 900 s each on 16 vCPUs (AMD EPYC, Intel Xeon)."]}